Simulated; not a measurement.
{"formula": "AlPSe3S", "space_group": "P1", "property": "surface energy and band edges", "of": {"face": "(0 2 1)", "terminations": ["2 Se, with AlP at 1.34 Å beneath it as cut", "SeS, with AlP at 1.26 Å beneath it as cut"]}, "method": {"name": "r²SCAN+rVV10 on a slab, with HSE06 for the band edges that are marked so", "program": "dft", "known_error": "In our tests on ten faces, ionisation energies were on average 0.4 eV off in HSE06 and 0.8 in r²SCAN, and up to 1.1 and 1.7 too low (MgO), and seven faces' affinities 0.3 and 0.4 eV off on average, and up to 0.9 and 1.2; the surface energy is untested."}, "notes": ["The band edges are the crystal's own, and leave out the face's states in the gap, which either side may hold.", "The cut breaks 3.9 Al–Se (2.40 Å) bonds per nm², for the two new faces together.", "The slab's two sides differ, so its energy and stress are their means, and any pair of numbers is in the order of the terminations.", "The slab is bare and stoichiometric. A learned potential (PET-OMat) chose its cut and starting positions, from which r²SCAN+rVV10 relaxed it, with its middle held. A reconstruction may have been missed.", "The remaining notes are on the crystal's structure and ground state.", "The gap in r²SCAN+rVV10 is typically 20 to 30% too narrow, by our tests."], "caution": "Some of these results are doubtful; see the notes after them.", "structure": {"cell": {"a": 5.7, "b": 5.774, "c": 6.051, "alpha": 61.62, "beta": 62.75, "gamma": 89.98}, "sites": [["Al", "1a", 0, 0, 0], ["P", "1a", 0.7588, 0.2481, 0.5092], ["Se", "1a", 0.1212, 0.1493, 0.2516], ["Se", "1a", 0.4078, 0.8826, 0.7619], ["Se", "1a", 0.6384, 0.5944, 0.2527], ["S", "1a", 0.8559, 0.345, 0.7494]], "relaxed_in": "r²SCAN+rVV10", "starting_structure": "a calculated one from the Open Quantum Materials Database", "slab": {"atoms": 42, "thickness_A": 20.2, "surface_cell": {"a": 5.7, "b": 9.09, "gamma": 89.0}}}, "values": {"mean_surface_energy_J_per_m2": 0.5, "ionisation_energy_eV": [6.48, 6.8], "electron_affinity_eV": [4.78, 5.1], "ionisation_energy_hse06_eV": [6.85, 7.21], "electron_affinity_hse06_eV": [4.52, 4.88], "filled_surface_states_above_valence_top_eV": 0.39, "mean_tensile_surface_stress_averaged_over_directions_N_per_m": 0.4, "outer_atoms_move_out_from_slab_middle_A": [{"Se": {"least": -0.03, "greatest": 0.13}}, {"S": -0.03, "Se": 0.24}]}, "ground_state": {"method": "r²SCAN+rVV10", "program": "dft", "energy_above_hull_meV_per_atom": 10, "magnetic_order": "none"}, "notes_on_the_results": {"notes": ["Relaxing moves Al atoms by up to 1.4 Å, so the values are of a face that has rearranged, and may no longer end as it was cut.", "Another cut of this face, which the learned potential puts about as low or lower, wasn't calculated to the end or failed a check."]}, "run_times": {"this_property": ["The learned potential PET-OMat, first guess at the structure, which DFT may not use (6 atoms): 9 s on 4 vCPUs (Intel Xeon).", "The learned potential PET-OMat, screening and relaxations of candidate slabs, 6 runs (at most 128 atoms): from 61 s (1 face) to 2.6 min (12 faces) on 16 vCPUs, summing to 9.4 min.", "r²SCAN+rVV10 single point, 39 runs: from 6 s (12 atoms, 64 k-points) to 4.8 min (84 atoms, 36 k-points, cell with vacuum) on 16 vCPUs, summing to 38 min.", "r²SCAN+rVV10 single point, 7 runs: from 10 s (6 atoms, 96 k-points) to 16 s (12 atoms, 54 k-points) on 4 vCPUs (AMD EPYC), summing to 80 s.", "r²SCAN+rVV10 relaxation in a fixed cell, 6 runs (cell with vacuum): from 26 s (30 atoms, 6 k-points, 8 steps) to 64 s (48 atoms, 4 k-points, 8 steps) on 16 vCPUs (AMD EPYC), summing to 4.3 min.", "r²SCAN+rVV10 single point with band energies, 3 runs (cell with vacuum): from 68 s (42 atoms, 12 k-points, bands at 22 k-points) to 2.2 min (72 atoms, 9 k-points, bands at 20 k-points) on 16 vCPUs (AMD EPYC), summing to 4.7 min.", "r²SCAN+rVV10 single point with band energies, 2 runs (6 atoms, bands at 1 k-point): 8 s (48 k-points) and 10 s (4×4×4 k-mesh) on 4 vCPUs (AMD EPYC).", "HSE06 single point with band energies (6 atoms, 4×4×4 k-mesh, bands at 2 k-points): 15 s on 16 vCPUs (AMD EPYC).", "HSE06 single point, 3 runs (cell with vacuum): from 44 s (30 atoms, 4 k-points) to 87 s (48 atoms, 4 k-points) on 16 vCPUs (AMD EPYC), summing to 3.3 min.", "Together these used 16 vCPU-hours.", "These runs were for 12 cuts of its faces together."]}}